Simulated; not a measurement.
{"material": "TaB₂ on H-terminated diamond(111)", "family": "contacts to diamond", "design": {"semiconductor": "diamond", "face": "(111)", "contact": "TaB2", "termination": "H"}, "name": "TaB₂ on H-terminated diamond(111)", "semiconductor": "diamond", "semiconductor_face": "(111)", "contact": "TaB2", "contact_structure": "AlB₂ type", "contact_space_group": "P6/mmm", "spin": "none, so any magnetic order is left out", "terminating_element": "H", "segregated_element": null, "method": "Periodic cells of alternating semiconductor and contact, each with two interfaces and its own orientation of the contact, which takes the strain. The learned potential PET-MAD chose each cell's endings and arrangement. Our DFT code then relaxed all but the semiconductor's middle in r²SCAN (PAW, 480 eV). A barrier joins r²SCAN's Fermi level to the bulk's HSE06 band edges through the electrostatic potential in that middle, with spin–orbit coupling in the valence edge. It and the interface energy are means of the cell's two interfaces. The interface energy is against the bulk semiconductor and the strained contact, whose strain energy is the learned potential's, at the chemical potentials given, which are in the middle of any range that is left free, and against the pure element for any added atoms. That with no reservoir has each cell at the potentials that favour it least, of those that the two crystals allow. A relaxation has settled once its forces are under 0.12 eV/Å and the next step promises under 0.03 eV, or once they are under 0.35 eV/Å and two steps have gained under 0.03 eV.", "check_against_measurements": {"summary": "This method failed its comparison with measurements on such contacts. Against published hole barriers of 38 contacts on bare or terminated diamond, it was 0.62 eV off (root mean square), and 0.31 eV too high on average. The difference between two contacts or terminations was 0.66 eV off, which ties with the 0.67 eV of predicting none. Compounds and interface energies are unchecked. That comparison came before terminated faces were made to keep their order, and a rerun of most of those cases was no better. The calculated gap is 5.30 eV, against a measured 5.47 (as quoted by Baumann and Nemanich, Journal of Applied Physics 83, 2072, 1998). So these values are this method's, and aren't known to be a real contact's.", "properties": {}}, "notes": ["with one cell, the barrier is that of the arrangement found, and another search could give a different one", "every interface is clean and at 0 K; the search lets the outer 3 to 4 Å of each crystal mix, which for a reactive metal can take up most or all of the contact, as that may be only 11 Å thick", "the search is short and can miss the lowest arrangement, and the barriers have no image lowering or band bending", "the k-mesh is shifted to leave out the zone's centre, so states at a band's very edge aren't sampled; a negative barrier means that the Fermi level lies in the band, and its size is rough", "VASP supplied the band edges' small steps from the k-mesh to the true extrema, and the spin–orbit shift", "each face has one terminating atom for each of its outer atoms, and the search favoured arrangements that keep that layer on it under the contact"], "caution": "Some of these results are doubtful; see the notes after them.", "electron_barrier_eV": 4.83, "hole_barrier_eV": 0.47, "hse06_band_gap_eV": 5.3, "interface_energy_J_per_m2": 1.17, "interface_energy_with_no_reservoir_J_per_m2": 1.5, "values_are": "means over the cells", "cells_without_a_result": 0, "barrier_standard_error_eV": 0.14, "barrier_standard_error_is": "from the 0.14 eV by which such a contact's cells usually scatter", "chemical_potentials_against_the_elements_eV": {"C": 0.0, "Ta": -1.02, "B": -0.51}, "cells": [{"contact_face": "(10-10)", "contact_strains_percent": [2.2, -5.4], "area_angstrom2": 49.4, "formula": "C180H18B46Ta25", "electron_barrier_eV": 4.83, "hole_barrier_eV": 0.47, "interface_energy_J_per_m2": 1.17, "rough_electron_barriers_at_the_semiconductors_upper_and_lower_faces_from_the_field_in_its_middle_eV": [4.92, 4.74], "k_mesh": [6, 2, 1], "largest_force_eV_per_angstrom": 0.205, "relaxation_settled": true, "thickest_mixed_layer_angstrom": 0.0, "contact_atoms": 71, "contact_atoms_over_3.6_angstrom_from_the_semiconductors": 71, "structure_from_the_learned_potential": {"lattice_angstrom": [[0.0, 4.361, 0.0], [-11.33, -2.18, 0.0], [1.204, -1.718, 39.342]], "species": ["B", "B", "B", "B", "B", "B", "B", "B", "B", "B", "Ta", "Ta", "Ta", "Ta", "Ta", "B", "B", "B", "H", "H", "H", "H", "H", "H", "H", "H", "H", "C", "C", "C", "C", "C", "C", "C", "C", "C", "C", "C", "C", "C", "C", "C", "C", "C", "C", "C", "C", "C", "C", "C", "C", "C", "C", "C", "C", "C", "C", "C", "C", "C", "C", "C", "C", "C", "C", "C", "C", "C", "C", "C", "C", "C", "C", "C", "C", "C", "C", "C", "C", "C", "C", "C", "C", "C", "C", "C", "C", "C", "C", "C", "C", "C", "C", "C", "C", "C", "C", "C", "C", "C", "C", "C", "C", "C", "C", "C", "C", "C", "C", "C", "C", "C", "C", "C", "C", "C", "C", "C", "C", "C", "C", "C", "C", "C", "C", "C", "C", "C", "C", "C", "C", "C", "C", "C", "C", "C", "C", "C", "C", "C", "C", "C", "C", "C", "C", "C", "C", "C", "C", "C", "C", "C", "C", "C", "C", "C", "C", "C", "C", "C", "C", "C", "C", "C", "C", "C", "C", "C", "C", "C", "C", "C", "C", "C", "C", "C", "C", "C", "C", "C", "C", "C", "C", "C", "C", "C", "C", "C", "C", "C", "C", "C", "C", "C", "C", "C", "C", "C", "C", "C", "C", "C", "C", "C", "C", "C", "C", "H", "H", "H", "H", "H", "H", "H", "H", "H", "B", "B", "B", "Ta", "Ta", "Ta", "Ta", "Ta", "B", "B", "B", "B", "B", "B", "B", "B", "B", "B", "Ta", "Ta", "Ta", "Ta", "Ta", "B", "B", "B", "B", "B", "B", "B", "B", "B", "B", "Ta", "Ta", "Ta", "Ta", "Ta", "B", "B", "B", "B", "B", "B", "B", "B", "B", "B", "Ta", "Ta", "Ta", "Ta", "Ta"], "cartesian_positions_angstrom": [[-10.675, -0.884, -17.083], [-3.864, 1.308, -17.073], [-6.154, -0.895, -17.074], [-8.396, 1.32, -17.062], [-1.623, 3.454, -17.062], [-5.009, 0.206, -16.214], [-9.531, 0.213, -16.194], [-0.489, 0.199, -16.194], [-7.273, 2.392, -16.089], [-2.747, 2.383, -16.088], [-5.011, 2.387, -15.326], [-7.273, 0.208, -15.31], [-2.748, 0.202, -15.309], [-0.404, 2.38, -15.287], [-9.618, 2.392, -15.286], [-5.01, 0.206, -14.483], [-9.442, 0.204, -14.464], [-0.578, 0.209, -14.464], [-3.777, 2.18, -11.602], [-5.032, 0.004, -11.606], [-2.516, 0.007, -11.606], [-1.257, 2.182, -11.6], [-6.288, 2.179, -11.605], [-8.81, 2.18, -11.604], [0.0, 0.002, -11.604], [-7.553, 0.005, -11.606], [-10.063, 0.003, -11.606], [-5.032, 0.001, -10.508], [-3.772, 2.182, -10.502], [-2.515, 0.002, -10.506], [-1.257, 2.182, -10.501], [-6.291, 2.181, -10.505], [0.0, 0.001, -10.504], [-8.809, 2.182, -10.504], [-7.551, 0.002, -10.506], [-10.07, -0.0, -10.507], [-5.032, 2.908, -10.019], [-7.549, 2.909, -10.021], [-2.514, 2.91, -10.017], [-3.773, 0.728, -10.019], [-8.81, 0.727, -10.021], [-6.291, 0.727, -10.023], [-11.327, 0.727, -10.017], [-1.258, 0.728, -10.015], [-10.069, -1.454, -10.019], [-5.032, 2.908, -8.477], [-7.55, 2.906, -8.478], [-2.518, 2.911, -8.475], [-3.774, 0.727, -8.475], [-8.809, 0.725, -8.478], [-11.329, 0.729, -8.474], [-6.29, 0.725, -8.48], [-1.258, 0.728, -8.473], [-10.069, -1.453, -8.476], [-3.776, -0.725, -7.962], [-6.291, -0.728, -7.963], [-5.034, 1.455, -7.966], [-1.259, 3.636, -7.963], [-2.517, 1.457, -7.965], [-7.548, 1.452, -7.966], [-10.068, 1.453, -7.963], [-8.808, -0.729, -7.962], [-11.328, -0.725, -7.962], [-3.776, -0.723, -6.422], [-5.033, 1.454, -6.424], [-6.296, -0.726, -6.422], [-1.258, 3.636, -6.422], [-7.552, 1.452, -6.424], [-2.516, 1.456, -6.423], [-10.067, 1.453, -6.421], [-8.81, -0.728, -6.42], [0.002, 1.454, -6.42], [-1.257, 2.182, -5.907], [-5.037, 0.0, -5.91], [-2.517, 0.002, -5.91], [-3.775, 2.184, -5.91], [-7.552, 0.0, -5.904], [-10.068, -0.001, -5.907], [-8.809, 2.18, -5.905], [-6.292, 2.18, -5.91], [0.003, -0.001, -5.908], [-1.256, 2.178, -4.366], [-7.551, 0.002, -4.366], [-5.037, 0.005, -4.369], [-2.517, -0.0, -4.37], [-3.776, 2.181, -4.369], [-8.809, 2.179, -4.365], [-11.327, 2.176, -4.366], [-6.297, 2.184, -4.369], [-10.066, -0.002, -4.367], [-5.036, 2.91, -3.856], [-2.515, 2.907, -3.854], [-3.775, 0.727, -3.854], [0.004, 2.903, -3.853], [-1.257, 0.723, -3.854], [-8.809, 0.726, -3.852], [-10.068, -1.456, -3.855], [-6.295, 0.731, -3.853], [-7.554, -1.451, -3.852], [-5.036, 2.907, -2.313], [-2.518, 2.907, -2.313], [-3.777, 0.727, -2.313], [0.0, 2.907, -2.313], [-1.259, 0.727, -2.313], [-8.812, 0.727, -2.313], [-10.071, -1.454, -2.313], [-6.294, 0.727, -2.313], [-7.553, -1.454, -2.313], [-3.777, -0.727, -1.799], [-1.259, 3.634, -1.799], [-2.518, 1.454, -1.799], [-10.071, 1.454, -1.799], [0.0, 1.454, -1.799], [-7.553, 1.454, -1.799], [-8.812, -0.727, -1.799], [-5.036, 1.454, -1.799], [-6.294, -0.727, -1.799], [-3.777, -0.727, -0.257], [-1.259, 3.634, -0.257], [-2.518, 1.454, -0.257], [-10.071, 1.454, -0.257], [0.0, 1.454, -0.257], [-7.553, 1.454, -0.257], [-8.812, -0.727, -0.257], [-5.036, 1.454, -0.257], [-6.294, -0.727, -0.257], [-2.518, 0.0, 0.257], [0.0, 4.361, 0.257], [-1.259, 2.18, 0.257], [-8.812, 2.18, 0.257], [-10.071, 0.0, 0.257], [-6.294, 2.18, 0.257], [-7.553, 0.0, 0.257], [-3.777, 2.18, 0.257], [-5.036, 0.0, 0.257], [-2.518, 0.0, 1.799], [0.0, 4.361, 1.799], [-1.259, 2.18, 1.799], [-8.812, 2.18, 1.799], [-10.071, 0.0, 1.799], [-6.294, 2.18, 1.799], [-7.553, 0.0, 1.799], [-3.777, 2.18, 1.799], [-5.036, 0.0, 1.799], [-1.259, 0.727, 2.313], [-10.071, -1.454, 2.313], [0.0, 2.907, 2.313], [-7.553, -1.454, 2.313], [-8.812, 0.727, 2.313], [-5.036, 2.907, 2.313], [-6.294, 0.727, 2.313], [-2.518, 2.907, 2.313], [-3.777, 0.727, 2.313], [-1.252, 0.731, 3.854], [-10.066, -1.451, 3.854], [0.005, 2.908, 3.855], [-7.551, -1.45, 3.855], [-8.809, 0.728, 3.856], [-5.03, 2.908, 3.853], [-6.29, 0.728, 3.854], [-2.514, 2.91, 3.855], [-3.773, 0.726, 3.854], [-3.774, 3.634, 4.37], [-1.253, 3.638, 4.366], [-5.031, 1.455, 4.365], [-6.29, -0.726, 4.365], [-10.067, 1.457, 4.367], [-7.548, 1.456, 4.367], [-2.513, 1.455, 4.367], [-8.809, -0.725, 4.37], [0.007, 1.455, 4.364], [-3.776, 3.632, 5.908], [-1.258, 3.636, 5.907], [-6.296, -0.73, 5.906], [-5.035, 1.453, 5.905], [-2.515, 1.448, 5.91], [-7.556, 1.452, 5.909], [-10.07, 1.452, 5.908], [-8.812, -0.73, 5.911], [0.002, 1.453, 5.903], [-11.327, 2.18, 6.419], [-10.071, -0.0, 6.419], [-3.775, 2.178, 6.418], [-1.256, 2.18, 6.417], [-6.295, 2.177, 6.419], [-5.036, -0.002, 6.418], [-7.553, -0.001, 6.42], [-2.518, -0.005, 6.421], [-8.814, 2.178, 6.421], [-11.329, -2.179, 7.966], [-3.772, 2.178, 7.964], [-7.55, -0.001, 7.966], [-1.256, 2.181, 7.964], [-10.067, -0.0, 7.965], [-2.519, -0.001, 7.962], [-8.807, 2.178, 7.966], [-5.034, 0.002, 7.964], [-6.289, 2.181, 7.965], [-8.809, 0.724, 8.452], [-2.515, 2.907, 8.449], [-6.292, 0.727, 8.453], [-5.029, 2.909, 8.45], [-10.066, -1.455, 8.448], [-1.262, 0.726, 8.451], [0.003, 2.908, 8.454], [-3.775, 0.726, 8.452], [-7.549, -1.454, 8.454], [-2.512, 2.896, 9.547], [-8.808, 0.728, 9.552], [-6.282, 0.72, 9.552], [-5.028, 2.911, 9.547], [-1.263, 0.726, 9.549], [-10.064, -1.458, 9.548], [-3.774, 0.733, 9.55], [-0.003, 2.908, 9.556], [-7.533, 2.911, 9.556], [-1.424, 0.672, 12.449], [-6.176, 0.668, 12.448], [-3.799, 2.851, 12.478], [-3.8, 0.668, 13.243], [-5.985, 2.834, 13.283], [-1.615, 2.861, 13.283], [-8.249, 0.662, 13.321], [-10.683, -1.505, 13.323], [-8.344, -1.52, 14.052], [-10.586, 0.675, 14.054], [-6.055, 0.654, 14.181], [-1.547, 0.68, 14.182], [-3.801, 2.848, 14.2], [-9.466, 1.757, 15.008], [-7.211, -0.46, 15.055], [-0.394, 1.794, 15.058], [-4.933, 1.745, 15.077], [-2.672, -0.411, 15.077], [-7.205, 1.737, 15.955], [-4.942, -0.43, 15.96], [-0.4, 3.956, 15.956], [-9.467, -0.424, 15.942], [-2.663, 1.762, 15.96], [-7.211, -0.436, 16.858], [-4.938, 1.752, 16.871], [-0.395, 1.77, 16.859], [-9.468, 1.757, 16.84], [-2.668, -0.417, 16.872], [-8.341, -1.516, 17.756], [-6.073, 0.664, 17.767], [-1.533, 0.67, 17.768], [-10.596, 0.67, 17.757], [-3.803, 2.848, 17.768], [-8.337, 0.665, 18.655], [-6.072, 2.847, 18.663], [-1.533, 2.848, 18.664], [-10.598, -1.511, 18.656], [-3.803, 0.667, 18.668], [-8.335, -1.513, 19.565], [-6.072, 0.668, 19.566], [-1.535, 0.668, 19.567], [-10.602, 0.669, 19.565], [-3.804, 2.848, 19.567], [-9.47, 1.758, 20.46], [-7.202, -0.416, 20.47], [-2.669, -0.42, 20.468], [-0.408, 1.751, 20.47], [-4.941, 1.756, 20.467], [-9.47, -0.423, 21.37], [-7.201, 1.767, 21.374], [-2.67, 1.761, 21.366], [-0.409, 3.929, 21.374], [-4.939, -0.426, 21.366]]}, "structure_relaxed_in_r2scan": {"lattice_angstrom": [[0.0, 4.361, 0.0], [-11.33, -2.18, 0.0], [1.207, -1.717, 39.376]], "species": ["B", "B", "B", "B", "B", "B", "B", "B", "B", "B", "Ta", "Ta", "Ta", "Ta", "Ta", "B", "B", "B", "H", "H", "H", "H", "H", "H", "H", "H", "H", "C", "C", "C", "C", "C", "C", "C", "C", "C", "C", "C", "C", "C", "C", "C", "C", "C", "C", "C", "C", "C", "C", "C", "C", "C", "C", "C", "C", "C", "C", "C", "C", "C", "C", "C", "C", "C", "C", "C", "C", "C", "C", "C", "C", "C", "C", "C", "C", "C", "C", "C", "C", "C", "C", "C", "C", "C", "C", "C", "C", "C", "C", "C", "C", "C", "C", "C", "C", "C", "C", "C", "C", "C", "C", "C", "C", "C", "C", "C", "C", "C", "C", "C", "C", "C", "C", "C", "C", "C", "C", "C", "C", "C", "C", "C", "C", "C", "C", "C", "C", "C", "C", "C", "C", "C", "C", "C", "C", "C", "C", "C", "C", "C", "C", "C", "C", "C", "C", "C", "C", "C", "C", "C", "C", "C", "C", "C", "C", "C", "C", "C", "C", "C", "C", "C", "C", "C", "C", "C", "C", "C", "C", "C", "C", "C", "C", "C", "C", "C", "C", "C", "C", "C", "C", "C", "C", "C", "C", "C", "C", "C", "C", "C", "C", "C", "C", "C", "C", "C", "C", "C", "C", "C", "C", "C", "C", "C", "C", "C", "C", "H", "H", "H", "H", "H", "H", "H", "H", "H", "B", "B", "B", "Ta", "Ta", "Ta", "Ta", "Ta", "B", "B", "B", "B", "B", "B", "B", "B", "B", "B", "Ta", "Ta", "Ta", "Ta", "Ta", "B", "B", "B", "B", "B", "B", "B", "B", "B", "B", "Ta", "Ta", "Ta", "Ta", "Ta", "B", "B", "B", "B", "B", "B", "B", "B", "B", "B", "Ta", "Ta", "Ta", "Ta", "Ta"], "cartesian_positions_angstrom": [[-10.675, -0.886, -17.091], [-3.871, 1.303, -17.07], [-6.149, -0.895, -17.07], [-8.398, 1.312, -17.058], [-1.622, 3.457, -17.058], [-5.01, 0.204, -16.225], [-9.549, 0.212, -16.21], [-0.471, 0.196, -16.21], [-7.261, 2.392, -16.064], [-2.759, 2.377, -16.064], [-5.01, 2.384, -15.346], [-7.271, 0.216, -15.325], [-2.749, 0.192, -15.325], [-0.406, 2.381, -15.284], [-9.613, 2.388, -15.284], [-5.01, 0.204, -14.498], [-9.425, 0.196, -14.497], [-0.595, 0.212, -14.497], [-3.778, 2.181, -11.617], [-5.037, 0.002, -11.623], [-2.519, 0.002, -11.62], [-1.255, 2.182, -11.621], [-6.293, 2.181, -11.617], [-8.816, 2.178, -11.62], [-0.0, -0.004, -11.62], [-7.554, 0.001, -11.621], [-10.072, -0.001, -11.618], [-5.035, 0.0, -10.524], [-3.776, 2.181, -10.516], [-2.519, -0.001, -10.519], [-1.259, 2.18, -10.52], [-6.293, 2.182, -10.516], [-0.001, -0.004, -10.52], [-8.812, 2.179, -10.518], [-7.551, -0.001, -10.52], [-10.072, -0.001, -10.518], [-5.034, 2.91, -10.027], [-7.555, 2.908, -10.029], [-2.518, 2.908, -10.026], [-3.779, 0.726, -10.029], [-8.812, 0.724, -10.03], [-6.293, 0.727, -10.03], [-11.331, 0.726, -10.028], [-1.259, 0.726, -10.03], [-10.074, -1.456, -10.031], [-5.031, 2.908, -8.478], [-7.551, 2.906, -8.479], [-2.517, 2.906, -8.478], [-3.774, 0.726, -8.48], [-8.812, 0.724, -8.479], [-11.332, 0.726, -8.479], [-6.291, 0.724, -8.481], [-1.26, 0.725, -8.481], [-10.072, -1.456, -8.48], [-3.775, -0.726, -7.964], [-6.293, -0.728, -7.965], [-5.035, 1.455, -7.968], [-1.261, 3.635, -7.965], [-2.518, 1.454, -7.967], [-7.552, 1.452, -7.967], [-10.074, 1.452, -7.966], [-8.813, -0.73, -7.964], [-11.333, -0.727, -7.967], [-3.775, -0.727, -6.426], [-5.034, 1.451, -6.43], [-6.293, -0.728, -6.425], [-1.26, 3.634, -6.426], [-7.554, 1.45, -6.427], [-2.518, 1.454, -6.429], [-10.071, 1.453, -6.427], [-8.811, -0.729, -6.425], [-0.003, 1.454, -6.428], [-1.262, 2.182, -5.913], [-5.035, 0.001, -5.915], [-2.519, 0.003, -5.913], [-3.778, 2.181, -5.915], [-7.554, -0.001, -5.911], [-10.074, -0.001, -5.913], [-8.814, 2.18, -5.912], [-6.296, 2.178, -5.915], [-0.002, 0.002, -5.914], [-1.26, 2.178, -4.37], [-7.554, 0.001, -4.369], [-5.037, 0.002, -4.373], [-2.518, -0.0, -4.372], [-3.777, 2.18, -4.372], [-8.811, 2.18, -4.369], [-11.329, 2.178, -4.372], [-6.294, 2.182, -4.372], [-10.072, -0.0, -4.37], [-5.036, 2.91, -3.855], [-2.52, 2.908, -3.855], [-3.778, 0.728, -3.854], [-0.003, 2.907, -3.854], [-1.26, 0.725, -3.854], [-8.816, 0.728, -3.854], [-10.073, -1.453, -3.854], [-6.297, 0.73, -3.854], [-7.554, -1.452, -3.854], [-5.036, 2.907, -2.313], [-2.518, 2.907, -2.313], [-3.777, 0.727, -2.313], [0.0, 2.907, -2.313], [-1.259, 0.727, -2.313], [-8.812, 0.727, -2.313], [-10.071, -1.454, -2.313], [-6.294, 0.727, -2.313], [-7.553, -1.454, -2.313], [-3.777, -0.727, -1.799], [-1.259, 3.634, -1.799], [-2.518, 1.454, -1.799], [-10.071, 1.454, -1.799], [0.0, 1.454, -1.799], [-7.553, 1.454, -1.799], [-8.812, -0.727, -1.799], [-5.036, 1.454, -1.799], [-6.294, -0.727, -1.799], [-3.777, -0.727, -0.257], [-1.259, 3.634, -0.257], [-2.518, 1.454, -0.257], [-10.071, 1.454, -0.257], [0.0, 1.454, -0.257], [-7.553, 1.454, -0.257], [-8.812, -0.727, -0.257], [-5.036, 1.454, -0.257], [-6.294, -0.727, -0.257], [-2.518, 0.0, 0.257], [0.0, 4.361, 0.257], [-1.259, 2.18, 0.257], [-8.812, 2.18, 0.257], [-10.071, 0.0, 0.257], [-6.294, 2.18, 0.257], [-7.553, 0.0, 0.257], [-3.777, 2.18, 0.257], [-5.036, 0.0, 0.257], [-2.518, 0.0, 1.799], [0.0, 4.361, 1.799], [-1.259, 2.18, 1.799], [-8.812, 2.18, 1.799], [-10.071, 0.0, 1.799], [-6.294, 2.18, 1.799], [-7.553, 0.0, 1.799], [-3.777, 2.18, 1.799], [-5.036, 0.0, 1.799], [-1.259, 0.727, 2.313], [-10.071, -1.454, 2.313], [0.0, 2.907, 2.313], [-7.553, -1.454, 2.313], [-8.812, 0.727, 2.313], [-5.036, 2.907, 2.313], [-6.294, 0.727, 2.313], [-2.518, 2.907, 2.313], [-3.777, 0.727, 2.313], [-1.258, 0.727, 3.853], [-10.068, -1.452, 3.853], [0.001, 2.909, 3.854], [-7.55, -1.454, 3.855], [-8.809, 0.727, 3.855], [-5.034, 2.91, 3.854], [-6.289, 0.726, 3.854], [-2.518, 2.907, 3.855], [-3.774, 0.727, 3.856], [-3.777, 3.636, 4.369], [-1.259, 3.635, 4.368], [-5.034, 1.458, 4.363], [-6.292, -0.725, 4.368], [-10.07, 1.455, 4.37], [-7.549, 1.453, 4.369], [-2.516, 1.456, 4.368], [-8.81, -0.726, 4.373], [0.001, 1.454, 4.369], [-3.775, 3.632, 5.909], [-1.264, 3.633, 5.91], [-6.292, -0.728, 5.91], [-5.035, 1.453, 5.905], [-2.521, 1.451, 5.908], [-7.553, 1.452, 5.911], [-10.07, 1.454, 5.913], [-8.809, -0.728, 5.915], [0.0, 1.453, 5.913], [-11.334, 2.179, 6.421], [-10.07, -0.001, 6.424], [-3.779, 2.18, 6.422], [-1.262, 2.18, 6.422], [-6.295, 2.179, 6.422], [-5.033, 0.001, 6.42], [-7.552, -0.0, 6.426], [-2.521, 0.0, 6.424], [-8.812, 2.179, 6.426], [-11.33, -2.179, 7.972], [-3.774, 2.179, 7.969], [-7.55, 0.001, 7.973], [-1.259, 2.181, 7.972], [-10.071, 0.003, 7.975], [-2.516, 0.001, 7.97], [-8.808, 2.181, 7.975], [-5.033, 0.0, 7.97], [-6.292, 2.178, 7.971], [-8.81, 0.727, 8.459], [-2.518, 2.908, 8.46], [-6.292, 0.725, 8.462], [-5.033, 2.907, 8.459], [-10.07, -1.453, 8.459], [-1.258, 0.728, 8.459], [-0.002, 2.91, 8.46], [-3.774, 0.726, 8.462], [-7.549, -1.452, 8.458], [-2.511, 2.902, 9.56], [-8.81, 0.726, 9.562], [-6.29, 0.726, 9.562], [-5.036, 2.909, 9.56], [-1.248, 0.73, 9.559], [-10.077, -1.455, 9.563], [-3.778, 0.724, 9.564], [-0.006, 2.918, 9.561], [-7.544, 2.908, 9.56], [-1.437, 0.664, 12.459], [-6.168, 0.671, 12.459], [-3.803, 2.848, 12.471], [-3.803, 0.668, 13.212], [-5.975, 2.835, 13.236], [-1.63, 2.861, 13.236], [-8.243, 0.661, 13.337], [-10.692, -1.506, 13.337], [-8.342, -1.519, 14.028], [-10.592, 0.673, 14.028], [-6.05, 0.648, 14.176], [-1.555, 0.687, 14.176], [-3.803, 2.848, 14.186], [-9.468, 1.758, 14.995], [-7.214, -0.44, 15.027], [-0.392, 1.775, 15.027], [-4.929, 1.747, 15.058], [-2.676, -0.412, 15.058], [-7.197, 1.745, 15.973], [-4.945, -0.425, 15.978], [-0.409, 3.951, 15.973], [-9.468, -0.423, 15.946], [-2.66, 1.76, 15.978], [-7.209, -0.433, 16.85], [-4.932, 1.753, 16.864], [-0.396, 1.768, 16.85], [-9.468, 1.758, 16.84], [-2.673, -0.418, 16.864], [-8.336, -1.514, 17.75], [-6.072, 0.674, 17.771], [-1.534, 0.661, 17.771], [-10.599, 0.669, 17.75], [-3.803, 2.848, 17.778], [-8.342, 0.67, 18.674], [-6.064, 2.854, 18.666], [-1.541, 2.842, 18.666], [-10.593, -1.515, 18.674], [-3.803, 0.668, 18.673], [-8.328, -1.512, 19.562], [-6.074, 0.668, 19.583], [-1.532, 0.667, 19.583], [-10.607, 0.667, 19.562], [-3.803, 2.848, 19.578], [-9.468, 1.758, 20.482], [-7.198, -0.415, 20.483], [-2.664, -0.422, 20.491], [-0.407, 1.75, 20.483], [-4.941, 1.757, 20.491], [-9.468, -0.423, 21.365], [-7.198, 1.768, 21.378], [-2.662, 1.755, 21.376], [-0.408, 3.928, 21.378], [-4.944, -0.42, 21.376]]}}], "notes_on_the_results": {"notes": ["at hole barriers under 0.59 eV the Fermi level is inside r²SCAN's own valence band, whose holes may hold the barrier up", "the search could add or remove atoms at the chemical potentials given, as if from a reservoir, and the interface energy includes what that gained; had the two crystals been their only source, with pure elements left over, the same cells would give 1.50 J/m², or less if those elements reacted in turn"]}, "run_times": ["structure search with the learned potential PET-MAD, 5 runs (138 to 269 atoms): 948 to 2,026 s each on 16 vCPUs (AMD EPYC, Intel Xeon).", "r²SCAN relaxation in our DFT code (269 atoms): 661 s on 16 vCPUs (AMD EPYC).", "r²SCAN single point in our DFT code (269 atoms): 443 s on 16 vCPUs (AMD EPYC)."]}